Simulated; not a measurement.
{"formula": "CoNbTe5", "space_group": "Cmcm", "property": "band gap", "method": {"name": "HSE06, without phonons or spin–orbit coupling, but for the values that name the coupling", "program": "dft", "known_error": "In our tests HSE06 closed several narrow gaps, of up to 0.3 eV, and an optical one of 0.75 eV. A zero can also be false where the real crystal has a lower symmetry."}, "notes": ["The calculation keeps the crystal's symmetry, so it could miss a gap that needs orbitals or charges to order, or atoms to pair."], "values": {"band_gap_eV": 0.0, "band_gap_with_spin_orbit_eV": 0.0}, "structure": {"cell": {"a": 3.622, "b": 13.152, "c": 15.273}, "sites": [["Co", "4a", 0, 0, 0], ["Nb", "4c", 0, 0.4838, 0.25], ["Te", "4c", 0, 0.8224, 0.25], ["Te", "8f", 0, 0.0968, 0.1416], ["Te", "8f", 0, 0.3916, 0.0712]], "relaxed_in": "r²SCAN+rVV10", "starting_structure": "a guess, made by putting other elements into another crystal's structure, and relaxing or resizing it with learned potentials"}, "ground_state": {"method": "r²SCAN+rVV10", "program": "dft", "energy_above_hull_meV_per_atom": 29, "band_gap_eV": 0.0, "band_gap_with_spin_orbit_eV": 0.0, "magnetic_order": "none"}, "notes_on_the_results": {"notes": ["When HSE06 is made self-consistent with spin–orbit coupling, there is still no gap."]}, "run_times": {"this_property": ["HSE06 single point with band energies (14 atoms, 40 k-points, bands at 6 k-points): 2.3 min on 16 vCPUs (Intel Xeon).", "HSE06 single point (14 atoms, 40 k-points): 63 s on 16 vCPUs (Intel Xeon).", "r²SCAN+SOC single point with band energies (14 atoms, 96 k-points, with a search for the band edges over many further k-points): 95 s on 16 vCPUs (Intel Xeon).", "HSE06+SOC single point with band energies (14 atoms, 40 k-points, bands at 3 k-points): 18 min on 16 vCPUs (Intel Xeon).", "r²SCAN single point (14 atoms, 40 k-points): 21 s on 4 vCPUs (Intel Xeon).", "r²SCAN single point (14 atoms, 324 k-points): 14 s on 16 vCPUs (Intel Xeon).", "r²SCAN single point with band energies (14 atoms, 225 k-points, bands at 150 k-points): 44 s on 16 vCPUs (Intel Xeon).", "Together these used 6.4 vCPU-hours."]}}